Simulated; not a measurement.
{"formula": "Ba5In9", "space_group": "Cmcm", "property": "orbital make-up of the electronic states", "method": {"name": "r²SCAN, with Löwdin's projections of the states", "program": "our DFT code", "known_error": "In our tests on 61 crystals, our DFT code and VASP agreed within 0.05 eV on a centre and 1 point on a share nine times in ten, but another choice of orbitals often changes a share by 10 to 60% of itself, and typically moves a centre by 0.1 eV, or by 0.3 for an early metal's d and 0.7 for a metal's p."}, "notes": ["Our DFT code projects the states on free atoms' orbitals, made orthogonal by Löwdin's method, and our own script averages over energy, so counts and shares are approximate.", "A shell's centre is the mean energy of the middle 80% of its filled states, over all its element's atoms, and its marks are the means around their 10% and 90% points. Its count includes its share of the bonds, so a formally empty shell has one too.", "Energies are from the Fermi level, and states are counted down to −17 eV. A shell may have gaps between its marks, so its centre is a mean and needn't be a level. Weight in a distant band can pull a mark far out, and the centre too.", "Densities of states are of both spins, and are converged to about 5%, except beside narrow peaks and in dips. Those at the Fermi level are averaged over about 0.1 eV, so beside a steep edge they take in its tail.", "The rest of the states lies in shells that aren't named, such as most elements' outer s, or in no orbital, as between the atoms. Most metals' empty p shells aren't projected on, so their neighbours' counts and shares take in part of that weight.", "The empty d shell of Ba is projected on for the shares, and not for the counts.", "The d shell of Ba is wide enough to take in part of the neighbours' states, so its weight at the Fermi level can be too high.", "These states are calculated without spin–orbit coupling, which would split Ba 5p and In 5p."], "structure": {"cell": {"a": 5.224, "b": 12.305, "c": 29.481}, "sites": [["Ba", "4c", 0, 0.1242, 0.25], ["Ba", "8f", 0, 0.1577, 0.6667], ["Ba", "8f", 0, 0.3509, 0.5418], ["In", "4c", 0, 0.4193, 0.25], ["In", "8f", 0, 0.047, 0.5475], ["In", "8f", 0, 0.131, 0.1224], ["In", "8f", 0, 0.3642, 0.0849], ["In", "8f", 0, 0.4577, 0.661]], "relaxed_in": "r²SCAN", "starting_structure": "a calculated one from the Open Quantum Materials Database"}, "values": {"filled_shells": {"Ba 5p": {"electrons_per_atom": 5.9, "centre_eV": -14.1, "lower_mark_eV": -14.4, "upper_mark_eV": -13.8}, "In 5s": {"electrons_per_atom": 1.3, "centre_eV": -5.44, "lower_mark_eV": -7.4, "upper_mark_eV": -2.7}, "In 5p": {"electrons_per_atom": 2.5, "centre_eV": -2.03, "lower_mark_eV": -6.9, "upper_mark_eV": -0.4}}, "states_at_the_fermi_level_per_eV_per_atom": 0.27, "mean_states_per_eV_per_atom_in_ranges_from_the_fermi_level": {"−1.5 to 0 eV": 0.64, "−0.3 to 0 eV": 0.36, "0 to 0.3 eV": 0.21, "0 to 1.5 eV": 0.58}, "shares_at_the_fermi_level_percent": {"In 5p": 55, "Ba 5d": 36, "In 5s": 5, "the rest": 5}, "states_at_the_fermi_level_per_eV_per_atom_of_its_element": {"Ba 5d": 0.27, "In 5s": 0.021, "In 5p": 0.23}}, "ground_state": {"method": "r²SCAN", "program": "our DFT code", "energy_above_hull_meV_per_atom": 0, "magnetic_order": "none"}, "notes_on_the_results": {"notes": ["Within 1.5 eV of the Fermi level the density of states, per eV and atom and averaged over about 0.1 eV, is highest (0.94) at +1.00 eV. Within 1.5 eV of the Fermi level it is lowest (0.17) at +0.30 eV."]}, "run_times": {"this_property": ["Our DFT code, r²SCAN single point with density of states, 2 runs (28 atoms, 192 k-points, 588-point k-mesh for the density of states): 6.0 to 7.8 min each on 16 vCPUs (Intel Xeon).", "Of these, the runs added for the analysis of the shells (methods run: r²SCAN) used 97 vCPU-minutes.", "Of these, the runs added for the analysis of the Fermi level (methods run: r²SCAN) used 2.1 vCPU-hours.", "A calculation may also rest on runs that weren't added for it."]}}